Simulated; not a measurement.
{"formula": "SnGeO4", "space_group": "I4_1md", "property": "point defect", "of": {"defect": "Cl on O's site", "site": ["O", "8b", 0, 0.1944, 0.7327]}, "method": {"name": "HSE06 supercell at one k-point, with the atoms held where r²SCAN left them after a search in PBEsol, and corrected for its size", "program": "VASP 6.6.1, with our DFT code for the band gap and the permittivities, and pydefect 0.10.1 for the correction"}, "notes": ["Charges from +1 to −1 were calculated, in a supercell of 96 atoms whose images lie 11.0 Å apart. There, at one mean-value k-point, away from Γ, VASP relaxed eleven defect structures with PBEsol, and then, with r²SCAN, the best at each charge that the defect held. A relaxation stops, often at its first step in the second functional, once it is predicted to gain under 4 meV more in the first or 8 meV in the second, and that gain is counted. One that runs out of steps may have up to 50 meV left. The size correction (after Kumagai and Oba) uses a static permittivity of 10.1 to 17.8 by axis. Of two sites it is on the one that is lowest at a charge of +1, by 0.97 eV in PBEsol. Its other charges were started only there, and on another site its levels may differ.", "Only the nearest neighbours are listed, so longer bonds may be left out.", "The remaining notes are on the crystal's structure and ground state.", "The gap of an oxide of Zn, Cd, In or tetravalent Sn in r²SCAN is often half the real one."], "caution": "Some of these results are doubtful; see the notes after them.", "values": {"host_band_gap_eV": 3.06, "stable_charges": [1, 0], "transition_levels": [{"charges": "+1/0", "above_valence_band_eV": 3.04, "below_conduction_band_eV": 0.01, "kind": "shallow donor"}]}, "structure": {"cell": {"a": 6.506, "c": 6.074}, "sites": [["Sn", "4a", 0, 0, 0], ["Ge", "4a", 0, 0, 0.497], ["O", "8b", 0, 0.1902, 0.2671], ["O", "8b", 0, 0.1944, 0.7327]], "relaxed_in": "r²SCAN", "starting_structure": "a calculated one from the Alexandria database"}, "ground_state": {"method": "r²SCAN", "program": "our DFT code", "energy_above_hull_meV_per_atom": 50, "magnetic_order": "none"}, "notes_on_the_results": {"notes": ["VASP then ran HSE06 on two of the defect's structures and on the perfect cell, with the atoms held. Those are the states that were stable in r²SCAN or might become so, and the hybrid hasn't tested any other charge. The valence-band top is the perfect cell's highest level, moved by r²SCAN's step from its k-point to the true top, and the gap of 3.1 eV is HSE06's by our DFT code. These values leave out spin–orbit coupling, which hardly changes the ground state's gap.", "As the Fermi level rises through the gap, the defect's charge goes from +1 to 0. (+1/0) is shallow: no deeper state of its electron was found, and a hydrogen-like model with a calculated band mass of 0.24 free-electron masses binds it by roughly 0.015 eV. No negative state was found to be stable in the gap.", "Counting from the valence-band top, the study from r²SCAN's energies, in the same gap, has (+1/0) shallow, about 0.015 eV from the conduction-band bottom by a hydrogen-like model.", "At a charge of +1, it has 2 Ge at 2.25 to 2.29 Å, 1 Sn at 2.34 Å and 3 O at 2.67 to 2.74 Å, where O had 2 Ge at 1.91 to 1.99 Å, 1 Sn at 2.06 Å and 3 O at 2.53 to 2.68 Å.", "In HSE06 some of the charge is in a band at a charge of 0, so that state is left out.", "At a charge of −1 the extra electrons spread widely from each of the search's usual starting structures that settled in PBEsol, whose conduction band lies too low. So four distorted starting structures were relaxed again at a k-point where that band lies 0.91 eV higher. None gave a settled structure with those electrons localised in the gap. A DX centre isn't ruled out.", "These further numbers aren't settled. A state at a charge of 0 isn't counted, since some of the charge is in a band. If it is counted, then by HSE06's own states, at +1 and 0, (+1/0) lies 0.78 eV inside the conduction band. The energy of so spread an electron depends on the cell. At its one k-point, the perfect crystal's lowest empty level lies 1.02 eV above the conduction-band bottom, and the electron gains up to 0.13 eV by exchange with itself.", "A shallow level's depth isn't the hybrid's own, since the model takes its mass and permittivity from the study in r²SCAN. HSE06 often makes so wide a gap too narrow, by a few tenths of an eV or, in the widest, by over 2 eV, so levels may lie further from one edge or both than is given, and one just inside the true gap may be missed."], "on_the_method": {"known_error": "Twenty donors' levels were 0.13 eV from measured ones on average, but the eight deeper than 0.1 eV were 0.3 off and the worst 1.2."}}, "run_times": {"this_property": ["Our DFT code, r²SCAN single point (12 atoms, 4×4×4 k-mesh): 8 s on 4 vCPUs (AMD EPYC).", "Our DFT code, HSE06 single point (12 atoms, 4×4×4 k-mesh): 16 s on 16 vCPUs (AMD EPYC).", "Our DFT code, r²SCAN single point with band energies (12 atoms, 192 k-points, bands at 4 k-points): 11 s on 4 vCPUs (AMD EPYC).", "Our DFT code, r²SCAN DFPT Γ-point phonons, permittivity and Born charges with their ground state (12 atoms, 5×5×5 k-mesh, further k-points of its own for the field's response): 35 s on 16 vCPUs (AMD EPYC).", "pydefect, finite-size charge corrections, 13 runs: 2 s each on 4 vCPUs (Intel Xeon), summing to 26 s.", "Its runs, timed or not, include those on the perfect crystal, and the semilocal search for the defect's structures."]}}